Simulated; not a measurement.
{"formula": "CuInGeSe4", "space_group": "I-4", "property": "phonon spectrum", "method": {"name": "harmonic phonons by finite displacements in r²SCAN+rVV10", "program": "The DFT code for the forces and phonopy 4.13 for the dynamical matrices, with our own scripts for the force constants, their interpolation and the sums", "known_error": "In our tests of r²SCAN on insulators without moments, the highest optical frequency at Γ, without any longitudinal shift, was typically 1.3% from the measured one (91 crystals) and the entropy at 298 K 1.2% (62), with nine in ten within about 6 and 4%, but one soft polar mode was 30% too low. Those tests had phonopy's usual interpolation, and not this one, which hasn't been tested against measurement. It's least sure for the softest sound waves, which it can make too stiff or too soft, and so for the displacements, above all in layers, chains or molecules."}, "notes": ["The force constants are from frozen waves at 4 distinct wavevectors, on a superlattice that is at least 11 Å across.", "The LO–TO splitting is from Born charges and ε∞ found by perturbation theory with r²SCAN.", "The optical frequencies at Γ are without the shift of the longitudinal modes.", "The sums over the modes are given whether or not the crystal survives to each temperature, and leave out anharmonicity and thermal expansion.", "An instability between the calculated wavevectors could be missed, as could a weak one to a uniform strain.", "The Debye temperature is that of a Debye spectrum with the same mean frequency, and can lie far from the usual one, which rests on the sound waves.", "Wavevectors q are in the reciprocal axes of the conventional cell.", "The remaining notes are on the crystal's structure and ground state.", "r²SCAN+rVV10 puts Cu's and Ag's filled d levels too high, so such a compound's gap is typically 0.6 to 1.1 eV too narrow, and can close."], "values": {"has_imaginary_modes": false, "highest_frequency_cm-1": 282, "optical_frequencies_at_gamma_cm-1": [65, 65, 79, 89, 89, 129, 135, 170, 170, 176, 179, 200, 209, 209, 224, 245, 272, 272], "highest_longitudinal_frequency_at_gamma_cm-1": 282, "frequencies_at_zone_boundary_cm-1": {"q = (1/2, 0, 1/2)": [40, 52, 58, 65, 73, 78, 79, 88, 120, 142, 154, 169, 177, 186, 197, 209, 220, 223, 247, 277, 282], "q = (1/2, 1/2, 0)": [40, 48, 54, 59, 60, 73, 82, 84, 128, 148, 163, 168, 170, 193, 202, 210, 215, 217, 251, 276, 282], "q = (0, 0, 1)": [53, 53, 62, 62, 65, 76, 76, 83, 107, 128, 169, 169, 177, 197, 199, 211, 211, 220, 261, 281, 281]}, "dispersion_cm-1": {"(ζ, 0, 0)": {"ζ = 0": [0, 0, 0, 65, 66, 79, 89, 90, 129, 135, 171, 171, 176, 179, 200, 209, 220, 224, 245, 272, 282], "ζ = 1/4*": [29, 33, 43, 61, 69, 76, 87, 89, 127, 135, 167, 170, 177, 181, 199, 209, 221, 224, 245, 274, 282], "ζ = 1/2*": [45, 50, 56, 59, 74, 77, 81, 88, 120, 142, 156, 170, 177, 185, 197, 208, 220, 223, 248, 277, 281], "ζ = 3/4*": [53, 56, 57, 66, 70, 73, 74, 87, 112, 136, 163, 170, 177, 192, 197, 210, 216, 219, 256, 280, 281], "ζ = 1": [53, 53, 62, 62, 65, 76, 76, 83, 107, 128, 169, 169, 177, 197, 199, 211, 211, 220, 261, 281, 281]}, "(ζ, ζ, 0)": {"ζ = 0": [0, 0, 0, 65, 66, 79, 89, 90, 129, 135, 171, 171, 176, 179, 200, 209, 220, 224, 245, 272, 282], "ζ = 1/8*": [19, 25, 32, 65, 67, 76, 88, 89, 128, 135, 170, 170, 176, 181, 200, 210, 218, 225, 245, 273, 281], "ζ = 1/4*": [34, 46, 54, 61, 66, 71, 83, 88, 127, 138, 168, 169, 173, 185, 198, 212, 215, 225, 246, 276, 280], "ζ = 3/8*": [41, 53, 54, 59, 64, 71, 77, 88, 127, 144, 165, 169, 171, 191, 199, 212, 215, 220, 249, 276, 281], "ζ = 1/2": [40, 48, 54, 59, 60, 73, 82, 84, 128, 148, 163, 168, 170, 193, 202, 210, 215, 217, 251, 276, 282]}, "(0, 0, ζ)": {"ζ = 0": [0, 0, 0, 65, 65, 82, 89, 89, 130, 135, 171, 171, 179, 182, 200, 209, 209, 230, 259, 272, 272], "ζ = 1/4*": [18, 18, 27, 65, 65, 80, 87, 87, 125, 138, 170, 170, 180, 182, 201, 209, 209, 229, 260, 273, 273], "ζ = 1/2*": [34, 34, 52, 65, 65, 74, 83, 83, 117, 137, 170, 170, 178, 186, 201, 210, 210, 226, 260, 276, 276], "ζ = 3/4*": [47, 47, 63, 63, 67, 73, 78, 78, 111, 132, 169, 169, 177, 193, 201, 211, 211, 222, 260, 280, 280], "ζ = 1": [53, 53, 62, 62, 65, 76, 76, 83, 107, 128, 169, 169, 177, 197, 199, 211, 211, 220, 261, 281, 281]}}, "density_of_states": {"bin_width_cm-1": 20, "percent_of_modes": [0, 3, 11, 17, 7, 1, 5, 5, 13, 9, 11, 4, 5, 6, 4]}, "mean_frequency_cm-1": 149, "mean_frequency_by_element_cm-1": {"Cu": 122, "In": 124, "Ge": 197, "Se": 150}, "debye_temperature_of_the_mean_frequency_K": 286, "widest_gap_cm-1": 17, "branch_groups": [{"branches": 8, "range_cm-1": [0, 90], "kinetic_energy_percent": {"Se": 51, "In": 21, "Cu": 18}}, {"branches": 10, "range_cm-1": [107, 230], "kinetic_energy_percent": {"Se": 68, "Cu": 15, "In": 13}}, {"branches": 1, "range_cm-1": [245, 261], "kinetic_energy_percent": {"Ge": 53, "Se": 45}}, {"branches": 2, "range_cm-1": [272, 282], "kinetic_energy_percent": {"Ge": 63, "Se": 36}}], "zero_point_energy_meV_per_atom": 27.7, "vibrational_free_energy_meV_per_atom": {"50 K": 27, "100 K": 21, "200 K": -2, "298 K": -36, "600 K": -184, "1000 K": -441}, "vibrational_entropy_J_per_K_mol_atoms": {"50 K": 5.9, "100 K": 14.9, "200 K": 28.8, "298 K": 38.0, "600 K": 54.9, "1000 K": 67.6}, "isochoric_heat_capacity_J_per_K_mol_atoms": {"50 K": 9.3, "100 K": 17.0, "200 K": 22.3, "298 K": 23.7, "600 K": 24.6, "1000 K": 24.8}, "isochoric_specific_heat_at_298_K_J_per_g_K": 0.292, "mean_on_site_force_constant_N_per_m": {"Cu": 67, "In": 139, "Ge": 203, "Se": 128}, "rms_displacement_along_one_axis_at_298_K_Å": {"Cu": 0.133, "In": 0.112, "Ge": 0.105, "Se": 0.11}, "rms_displacement_along_one_axis_at_0_K_Å": {"Cu": 0.054, "In": 0.042, "Ge": 0.043, "Se": 0.045}, "rms_displacement_by_axis_at_298_K_Å": {"Cu": {"c": 0.125, "perpendicular to c": 0.137}, "In": {"c": 0.117, "perpendicular to c": 0.11}, "Ge": {"c": 0.094, "perpendicular to c": 0.11}, "Se": {"c": 0.113, "perpendicular to c": 0.109}}}, "structure": {"cell": {"a": 5.744, "c": 10.655}, "sites": [["Cu", "2a", 0, 0, 0], ["In", "2b", 0, 0, 0.5], ["Ge", "2c", 0, 0.5, 0.25], ["Se", "8g", 0.2372, 0.232, 0.137]], "relaxed_in": "r²SCAN+rVV10", "starting_structure": "a calculated one from the Materials Project"}, "ground_state": {"method": "r²SCAN+rVV10", "program": "dft", "energy_above_hull_meV_per_atom": 0, "magnetic_order": "none"}, "notes_on_the_results": {"notes": ["For the interpolation, each force constant, apart from the dipoles' part, which is summed by Ewald's method, is shared among its pair's periodic images, with weights that fall as the seventh power of their distance, and the shares are then adjusted to meet Born and Huang's conditions of rotational invariance and zero stress. That leaves the modes at the superlattice's own wavevectors as they were calculated.", "The zone's boundary is listed only where a wave doubles the cell. The softest mode there has 50% of its kinetic energy on Se, 24% on In, 14% on Ge and 11% on Cu.", "The dispersion's lines are in the reciprocal axes of the conventional cell, and run from Γ up to the wave that doubles the primitive cell. A point with * is interpolated, which is least sure for the lowest branches, and can make a real mode imaginary, or an imaginary one real. At ζ = 0 the longitudinal modes have their shift for that direction."]}, "run_times": {"this_property": ["r²SCAN+rVV10 single point, 13 runs (7 atoms, 128 k-points): 15 to 25 s each on 4 vCPUs (AMD EPYC), summing to 4.3 min.", "r²SCAN+rVV10 single point, 38 runs (14 atoms, 64 k-points): 11 to 22 s each on 16 vCPUs (AMD EPYC), summing to 11 min.", "r²SCAN DFPT permittivity and Born charges with their ground state (7 atoms, 128 k-points, 9×9×9 k-mesh for the density and further k-points of its own for the field's response): 85 s on 16 vCPUs (AMD EPYC).", "phonopy, phonon spectrum and thermal properties from given force constants (7 atoms): 3 s on 4 vCPUs (AMD EPYC).", "phonopy, phonon spectrum and thermal properties from given force constants (7 atoms): 7 s on 1 vCPU (Intel Xeon).", "phonopy, phonon density of states from given force constants (7 atoms): 3 s on 1 vCPU (Intel Xeon).", "phonopy, phonon dispersion from given force constants (7 atoms): 1 s on 1 vCPU (Intel Xeon).", "Together these used 3.5 vCPU-hours."]}}